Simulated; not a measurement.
{"subject": "a clean grain boundary", "material": "Rh (fcc)", "boundary": "Σ25 (710)[001] symmetric tilt boundary", "method": "Plane-wave PAW DFT in our DFT code, at 0 K, without vibrations or spin–orbit coupling. The cell is a periodic bicrystal of 88 atoms, with two equivalent boundaries about 12 Å apart. r²SCAN relaxed its atoms (to 0.01 eV/Å, from a shaken start in place of the program's test for saddles) and its third vector, with the other two held at r²SCAN's bulk lattice. The boundary's energy is the bicrystal's excess over the perfect crystal, on the same k-points in the plane. The work of separation is the energy to part one boundary into two faces in the same repeat, so it has no plastic work and no larger reconstruction. The faces are as the cut leaves them, and may keep part of the boundary. r²SCAN relaxed the faces on a coarser mesh, and their energy is on the bicrystal's. The values in PBEsol and RPBE are single points on r²SCAN's structures, scaled evenly to each method's own bulk volume. The bicrystal's mesh has 72 k-points, a Gaussian smearing of 0.15 eV is extrapolated to none, and the smooth cutoff's middle is 450 eV in r²SCAN, 450 eV in PBEsol and 450 eV in RPBE. The search for lower electronic states was on for these energies.", "search": "Potentials only proposed the structures. 575 trials, many with annealing, varied the grains' slide and the boundary's number of atoms, in repeats of up to 2 coincidence cells. Most ran on the learned potential NEP89, and the learned potential PET-MAD ranked the best. The first two searches, which were independent, ended on the same energy. r²SCAN relaxed 5 candidates, and this is the lowest that ended soundly, or the simplest within 0.003 J/m² plus 0.7% of it. The cut is the weakest that the potential found among 91 flat and wavy ones, with the two weakest compared in r²SCAN.", "lab_check": "This sort missed its lab check, of clean boundaries in metals. The median of three of our higher-energy boundaries stood for a polycrystal. The energies were measured hot, and ours are at 0 K. Works of separation are unchecked.", "our_tests": "These are of samples from all our crystals. Of 62 boundaries searched again, about three times as long and from other seeds, 4 fell by 3 to 5% in energy and no other by over 1%. In 30, grains 1.7 times as thick changed the energy by 1.3% on average (at most 6.5%), and the excess volume by 0.03 Å (10% of its mean). Relaxing 13 again, with no symmetry and the program's own tolerances and test for saddles, left 12 within 0.5%, while one grain of the other transformed. On six, VASP's r²SCAN was within 3% of our DFT code's in the work of separation, and in the energy within 4%, or 0.003 J/m² for a twin of 0.02.", "geometry": {"relation": "The upper grain is the lower one turned by 180° about the boundary's normal.", "disorientation_deg": 16.3, "lower_grain's_directions": {"x": "[001]", "y": "[1-70]"}, "r²SCAN_lattice_constants_A": [3.801, 3.801, 3.801], "in_series": ["symmetric tilt about [001], at 16.3° (the tilt angle, which is 0° on (100))"]}, "boundary_energy_J_m2": {"r²SCAN": 1.54, "PBEsol": 1.689, "RPBE": 1.382}, "work_of_separation_J_m2": {"r²SCAN": 3.97, "PBEsol": 4.25, "RPBE": 3.09}, "agreement": "The methods agree on the sign of the boundary's energy, and span 20% of r²SCAN's value. The methods agree on the sign of the work of separation, and span 29% of r²SCAN's value.", "r²SCAN_form": {"about": "A bond joins atoms within 3.24 Å. An atom is disturbed if its nearest shells, of twelve or more atoms, lie, as a root mean square, over a tenth of the shortest bond from their places in either grain. A hole's radius is the distance from its middle to the nearest nucleus. Counts are for one boundary.", "excess_volume_A3_per_A2": 0.28, "repeat_in_coincidence_cells": 1, "repeat's_area_A2": 51.1, "the_boundary's_plane_is": "no mirror or glide plane", "disturbed_atoms_per_nm2": 25.5, "net_bonds_missing_per_nm2": 17.6, "bonds_cut_in_separation_per_nm2": 41.1, "shortest_distances_A": {"bicrystal": {"Rh–Rh": 2.31}, "bulk": {"Rh–Rh": 2.69}}, "roomiest_hole's_radius_A": {"bicrystal": 2.33, "bulk": 1.9}}, "r²SCAN_sites": {"about": "The 12 most disturbed of the boundary's unlike sites, and then the bulk's.", "columns": ["element", "height_over_the_boundary_A", "in_each_repeat", "bonds", "shortest_bond_A", "mean_bond_A", "voronoi_volume_A3", "bader_charge_e"], "rows": [["Rh", 1.08, 1, 9, 2.31, 2.63, 14.7, -0.03], ["Rh", -1.22, 1, 9, 2.31, 2.6, 14.4, -0.01], ["Rh", 1.24, 1, 10, 2.57, 2.67, 15.4, 0.01], ["Rh", -1.39, 1, 10, 2.54, 2.65, 15.1, 0.0], ["Rh", -0.06, 1, 10, 2.54, 2.56, 12.9, -0.03], ["Rh", -0.27, 1, 11, 2.73, 2.88, 17.5, 0.02], ["Rh", 1.6, 1, 11, 2.54, 2.66, 14.1, 0.0], ["Rh", -1.74, 1, 11, 2.55, 2.65, 14.0, 0.0], ["Rh", -0.05, 1, 12, 2.73, 2.79, 15.4, -0.01], ["Rh", 2.38, 1, 10, 2.52, 2.69, 14.9, 0.0], ["Rh", -0.06, 1, 12, 2.62, 2.66, 13.3, 0.0], ["Rh", -0.06, 1, 12, 2.67, 2.72, 14.2, 0.0], ["Rh", "bulk", null, 12, 2.69, 2.69, 13.7, 0.0]]}, "r²SCAN_other_forms": [{"repeat_in_coincidence_cells": 2, "boundary_energy_J_m2": 1.59, "excess_volume_A3_per_A2": 0.28}, {"repeat_in_coincidence_cells": 1, "boundary_energy_J_m2": 1.607, "excess_volume_A3_per_A2": 0.32}], "r²SCAN_structure": {"about": "The relaxed bicrystal, in Cartesian Å. One boundary lies at z = 12.10, and the other at about 0.", "cell": [[3.801, 0.0, 0.0], [0.0, 13.437, 0.0], [0.0, 0.0, 24.205]], "atoms": ["Rh 0.00 8.94 1.08", "Rh 1.90 7.09 1.24", "Rh 0.00 5.16 1.60", "Rh 1.90 3.17 1.82", "Rh 0.00 1.28 1.89", "Rh 1.90 12.84 1.95", "Rh 0.00 11.10 2.38", "Rh 1.90 9.21 2.78", "Rh 0.00 7.29 3.10", "Rh 1.90 5.38 3.39", "Rh 0.00 3.45 3.63", "Rh 1.90 1.55 3.83", "Rh 0.00 13.18 4.06", "Rh 1.90 11.35 4.30", "Rh 0.00 9.49 4.61", "Rh 1.90 7.56 4.92", "Rh 0.00 5.63 5.23", "Rh 1.90 3.72 5.48", "Rh 0.00 1.87 5.75", "Rh 1.90 0.02 6.00", "Rh 0.00 11.60 6.23", "Rh 1.90 9.74 6.49", "Rh 0.00 7.84 6.73", "Rh 1.90 5.91 7.04", "Rh 0.00 3.98 7.37", "Rh 1.90 2.12 7.69", "Rh 0.00 0.30 7.94", "Rh 1.90 11.92 8.16", "Rh 0.00 10.02 8.35", "Rh 1.90 8.09 8.57", "Rh 0.00 6.19 8.85", "Rh 1.90 4.27 9.20", "Rh 0.00 2.37 9.66", "Rh 1.90 0.59 10.01", "Rh 0.00 12.16 10.10", "Rh 1.90 10.29 10.17", "Rh 0.00 8.31 10.36", "Rh 1.90 6.40 10.71", "Rh 0.00 4.60 10.88", "Rh 1.90 2.75 11.84", "Rh 1.90 8.57 12.04", "Rh 0.00 10.37 12.04", "Rh 1.90 12.27 12.05", "Rh 0.00 0.81 12.05", "Rh 0.00 4.49 13.18", "Rh 1.90 6.35 13.34", "Rh 0.00 8.28 13.70", "Rh 1.90 10.27 13.92", "Rh 0.00 12.16 13.99", "Rh 1.90 0.60 14.05", "Rh 0.00 2.34 14.48", "Rh 1.90 4.23 14.88", "Rh 0.00 6.15 15.20", "Rh 1.90 8.06 15.50", "Rh 0.00 9.99 15.73", "Rh 1.90 11.89 15.93", "Rh 0.00 0.26 16.16", "Rh 1.90 2.08 16.41", "Rh 0.00 3.95 16.71", "Rh 1.90 5.88 17.03", "Rh 0.00 7.81 17.33", "Rh 1.90 9.71 17.58", "Rh 0.00 11.57 17.85", "Rh 1.90 13.42 18.10", "Rh 0.00 1.83 18.34", "Rh 1.90 3.70 18.59", "Rh 0.00 5.59 18.84", "Rh 1.90 7.53 19.14", "Rh 0.00 9.46 19.47", "Rh 1.90 11.32 19.79", "Rh 0.00 13.14 20.05", "Rh 1.90 1.52 20.26", "Rh 0.00 3.42 20.45", "Rh 1.90 5.35 20.67", "Rh 0.00 7.24 20.95", "Rh 1.90 9.17 21.30", "Rh 0.00 11.07 21.76", "Rh 1.90 12.85 22.11", "Rh 0.00 1.27 22.20", "Rh 1.90 3.15 22.27", "Rh 0.00 5.13 22.47", "Rh 1.90 7.04 22.82", "Rh 0.00 8.84 22.98", "Rh 1.90 10.68 23.94", "Rh 1.90 4.87 24.14", "Rh 0.00 3.07 24.15", "Rh 1.90 1.17 24.15", "Rh 0.00 12.63 24.16"]}, "notes_on_the_results": {"doubts": ["In r²SCAN the cleaved cell is spin-polarised."]}, "run_times": ["search for the boundary's low forms, on the learned potential NEP89 (in LAMMPS) and the learned potential PET-MAD, 2 runs: 408 to 454 s each on 16 vCPUs (AMD EPYC).", "r²SCAN relaxation of the bulk, in our DFT code (1 atoms): 15 s on 16 vCPUs (AMD EPYC).", "r²SCAN relaxation of one form of the boundary, with single points of it and of the perfect crystal, in our DFT code, 3 runs (86 to 88 atoms): 441 to 482 s each on 16 vCPUs (AMD EPYC, Intel Xeon).", "r²SCAN relaxation of one form of the boundary, with single points of it and of the perfect crystal, in our DFT code, 2 runs (178 atoms): 470 to 954 s each on 32 vCPUs (AMD EPYC, Intel Xeon).", "r²SCAN single points of the bicrystal and the perfect crystal, in our DFT code, 2 runs (86 to 88 atoms): 1,115 to 3,242 s each on 16 vCPUs (AMD EPYC).", "search for the weakest cut, on the learned potential PET-MAD (88 atoms): 60 s on 16 vCPUs (Intel Xeon).", "r²SCAN relaxation and single point of the cleaved cell, in our DFT code, 2 runs (88 atoms): 1,987 to 2,632 s each on 32 vCPUs (AMD EPYC).", "PBEsol relaxation of the bulk, in our DFT code (1 atoms): 12 s on 16 vCPUs (AMD EPYC).", "PBEsol single points of the bicrystal and the perfect crystal, in our DFT code (88 atoms): 1,271 s on 16 vCPUs (AMD EPYC).", "PBEsol single point of the cleaved cell, in our DFT code (88 atoms): 273 s on 32 vCPUs (Intel Xeon).", "RPBE relaxation of the bulk, in our DFT code (1 atoms): 13 s on 16 vCPUs (AMD EPYC).", "RPBE single points of the bicrystal and the perfect crystal, in our DFT code (88 atoms): 1,113 s on 16 vCPUs (AMD EPYC).", "RPBE single point of the cleaved cell, in our DFT code (88 atoms): 326 s on 32 vCPUs (AMD EPYC).", "r²SCAN single points of the bicrystal and the perfect crystal, in our DFT code (178 atoms): 1,713 s on 32 vCPUs (AMD EPYC)."]}